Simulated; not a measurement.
{"material": "amorphous Ti₇₅Nb₂₀Ge₅ oxide", "family": "optical oxide films and glasses", "design": {"base": "Ti", "second": "Ge", "second_percent": 5, "third": "Nb", "third_percent": 20, "fourth": null, "fourth_percent": 0}, "nominal_atomic_percent": {"Ge": 1.61, "Nb": 6.45, "O": 67.74, "Ti": 24.19}, "method": "One cell of this glass, which learned potentials quenched from the melt and DFT then relaxed. One cell's values scatter about the glass's. Springs kept the hot anions from pairing. So fast a quench leaves more disorder than a real glass has, and the composition may really crystallise or unmix. VASP then calculated the cells in r²SCAN+rVV10 at one k-point, without spin. A cell counts as relaxed if no force is over 0.15 eV/Å. A learned potential proposes how the ions follow a strain or a field, and directions in which it slides are pinned. That can leave one cell's modulus a fifth too high. The moduli are Voigt's averages, an upper bound. Neighbours are counted within 1.32 times the cation's usual distance to its three nearest anions, and their means are over the cations. The mean bond length averages each kind of bond's median. The formation energy is from the elements' crystals and molecules, whose runs had their own cutoff and k-meshes, with no correction. The electrons' responses are plain r²SCAN's. The spectrum is of independent electrons on a finer mesh, with the empty bands raised by HSE06's shift. Tauc's line is fitted where α is 30,000 to 200,000 per cm, and no gap is given where it ends well below the cells' lowest transitions. The index is at 633 nm, from ε∞ in a finite field, with that spectrum's dispersion.", "check_against_measurements": {"summary": "Against measurements on dense films and bulk glasses of oxides and oxynitrides, this method's mean error, and its root-mean-square error in a change, were: density 1% low and 5% (45 cases); Young's modulus 18% low and 21% (29 cases); index 1% high and 3% (34 cases); dielectric constant κ 3% low and 37% (76 cases); Tauc gap 13% low and 23% (31 cases, and 1 with no value). Over amorphous materials of all sorts, they were 1% high and 2% for 50 bond lengths, and 1% high and 13% for 53 coordination numbers. No formation energy or thermal conductivity was compared.", "properties": {"density": {"bar": "met", "least_change_taken_as_resolved": "12%"}, "Young's modulus": {"bar": "missed, with an error in a change of 21% (23% among films), against a bar of 11% and 64% for predicting no change", "least_change_taken_as_resolved": "26%"}, "refractive index": {"bar": "missed, with an error in a change of 4.1% among films, against a bar of 3.5% and 19% for predicting no change", "least_change_taken_as_resolved": "7%"}, "dielectric constant κ": {"bar": "missed, with an error in a change of 37% (45% among films), against a bar of 15% and 90% for predicting no change", "least_change_taken_as_resolved": "57%"}, "Tauc gap": {"bar": "missed, with an error in a change of 23%, against a bar of 9% and 39% for predicting no change", "least_change_taken_as_resolved": "26%"}, "mean bond length": {"bar": "missed, with an error in a change of 2.7% among films, against a bar of 2% and 22% for predicting no change", "least_change_taken_as_resolved": "4%"}, "mean coordination number": {"bar": "missed, with an error in a change of 13% (15% among films), against a bar of 10% and 69% for predicting no change", "least_change_taken_as_resolved": "17%"}}}, "atoms_in_the_cell": {"Ge": 2, "Nb": 6, "O": 67, "Ti": 24}, "density_g_per_cm3": 4.097, "mean_coordination": 5.469, "mean_bond_length_angstrom": 1.927, "formation_energy_ev_per_atom": -3.091, "failures": ["It gave no elastic constants. They came out unstable, which this method's noise can cause."], "structure_from_the_learned_potential": {"cubic_cell_side_angstrom": 10.556, "positions_angstrom": {"Ge": [[8.662, 8.749, 6.296], [2.974, 7.716, 6.724]], "Nb": [[8.869, 3.994, 8.695], [7.633, 8.363, 2.826], [4.106, 8.251, 3.608], [0.684, 8.795, 4.354], [6.175, 0.089, 5.28], [3.042, 6.534, 0.434]], "O": [[1.272, 3.533, 2.668], [9.868, 1.848, 3.954], [5.965, 6.693, 9.172], [8.419, 0.166, 9.239], [7.376, 8.934, 5.103], [1.948, 9.037, 6.023], [10.025, 7.716, 5.762], [0.271, 0.503, 9.511], [9.721, 8.323, 10.238], [4.536, 8.454, 7.234], [3.793, 4.305, 6.842], [8.541, 9.71, 1.652], [4.96, 6.015, 0.81], [6.55, 0.019, 7.059], [7.05, 4.316, 8.232], [2.701, 7.754, 8.557], [2.026, 2.564, 5.284], [0.995, 4.312, 7.228], [8.404, 2.855, 10.071], [4.396, 10.04, 2.094], [2.941, 10.406, 7.974], [5.621, 1.906, 8.657], [1.13, 6.402, 0.667], [9.212, 2.498, 7.583], [8.973, 5.226, 6.942], [6.83, 10.277, 3.159], [6.344, 0.729, 0.45], [3.267, 8.404, 0.345], [7.969, 8.15, 7.756], [4.135, 1.248, 6.26], [2.128, 1.215, 2.323], [5.598, 9.364, 9.257], [8.542, 5.773, 9.915], [9.517, 10.225, 6.591], [0.736, 9.782, 1.169], [4.423, 2.492, 1.472], [7.288, 2.245, 2.531], [1.669, 2.669, 10.362], [3.057, 4.624, 1.522], [1.918, 6.34, 6.3], [6.008, 3.285, 6.074], [1.296, 0.261, 4.65], [2.933, 2.567, 8.345], [7.888, 4.325, 4.715], [1.015, 1.16, 7.309], [3.8, 7.271, 5.087], [8.541, 6.903, 3.58], [3.087, 6.841, 2.42], [2.935, 5.257, 9.503], [7.423, 7.425, 1.171], [2.336, 9.138, 3.202], [6.776, 4.335, 0.911], [9.403, 1.471, 1.48], [9.635, 9.57, 3.79], [5.262, 1.555, 3.969], [5.543, 4.269, 3.383], [6.297, 6.409, 6.449], [0.238, 5.048, 4.643], [9.288, 4.454, 2.144], [7.621, 1.353, 4.844], [2.924, 4.97, 4.204], [3.047, 0.208, 10.358], [4.625, 9.666, 4.771], [0.806, 7.175, 3.509], [0.058, 4.534, 9.522], [0.169, 6.85, 8.28], [5.844, 7.776, 3.093]], "Ti": [[7.117, 4.857, 6.475], [6.537, 0.415, 9.209], [4.636, 2.604, 7.316], [2.314, 0.544, 6.193], [9.192, 5.195, 3.789], [1.805, 4.044, 8.914], [1.061, 1.973, 3.821], [9.687, 10.024, 0.237], [2.015, 1.08, 9.099], [1.791, 5.477, 3.032], [9.729, 0.807, 7.954], [2.36, 4.365, 5.866], [2.445, 10.029, 1.512], [10.237, 6.595, 9.994], [8.631, 0.751, 3.068], [6.49, 2.881, 4.293], [2.497, 2.811, 1.408], [0.083, 6.067, 6.685], [5.069, 4.289, 1.716], [6.813, 6.102, 0.127], [3.739, 9.192, 9.124], [6.182, 7.736, 7.782], [8.416, 3.067, 1.313], [5.524, 0.841, 2.065]]}}, "structure_relaxed_by_dft": {"cubic_cell_side_angstrom": 10.582, "positions_angstrom": {"Ge": [[8.708, 8.783, 6.314], [2.971, 7.719, 6.775]], "Nb": [[8.886, 4.028, 8.743], [7.659, 8.37, 2.826], [4.12, 8.266, 3.612], [0.709, 8.808, 4.363], [6.216, 0.056, 5.272], [3.092, 6.561, 0.286]], "O": [[1.299, 3.555, 2.674], [9.909, 1.829, 3.92], [5.992, 6.778, 9.19], [8.453, 0.179, 9.259], [7.437, 8.951, 5.09], [1.947, 9.052, 6.072], [10.074, 7.752, 5.782], [0.278, 0.484, 9.524], [9.767, 8.349, 10.271], [4.516, 8.479, 7.295], [3.793, 4.291, 6.809], [8.581, 9.695, 1.659], [4.976, 6.016, 0.762], [6.542, 10.535, 7.057], [7.034, 4.338, 8.285], [2.741, 7.715, 8.678], [2.021, 2.601, 5.264], [0.99, 4.301, 7.249], [8.392, 2.876, 10.103], [4.412, 10.072, 2.132], [2.922, 10.406, 8.022], [5.643, 1.894, 8.66], [1.205, 6.418, 0.638], [9.238, 2.522, 7.635], [8.958, 5.241, 7.008], [6.863, 10.301, 3.149], [6.358, 0.751, 0.468], [3.31, 8.454, 0.366], [8.011, 8.165, 7.768], [4.102, 1.255, 6.288], [2.15, 1.217, 2.329], [5.613, 9.426, 9.295], [8.576, 5.793, 9.938], [9.533, 10.28, 6.597], [0.751, 9.83, 1.165], [4.427, 2.5, 1.49], [7.31, 2.244, 2.554], [1.659, 2.657, 10.395], [3.082, 4.657, 1.44], [1.905, 6.353, 6.361], [6.018, 3.277, 6.1], [1.317, 0.255, 4.67], [2.947, 2.559, 8.382], [7.853, 4.361, 4.744], [1.026, 1.179, 7.33], [3.774, 7.308, 5.102], [8.582, 6.919, 3.582], [3.17, 6.876, 2.361], [2.963, 5.245, 9.433], [7.435, 7.425, 1.172], [2.339, 9.15, 3.212], [6.8, 4.358, 0.92], [9.387, 1.439, 1.445], [9.704, 9.59, 3.795], [5.273, 1.554, 3.991], [5.525, 4.251, 3.376], [6.293, 6.436, 6.498], [0.086, 5.081, 4.835], [9.32, 4.421, 2.179], [7.634, 1.362, 4.87], [2.833, 5.052, 4.206], [3.073, 0.223, 10.394], [4.642, 9.684, 4.789], [0.821, 7.152, 3.507], [0.054, 4.522, 9.573], [0.146, 6.831, 8.301], [5.869, 7.806, 3.108]], "Ti": [[7.102, 4.871, 6.532], [6.568, 0.442, 9.265], [4.627, 2.609, 7.335], [2.319, 0.513, 6.23], [9.181, 5.196, 3.822], [1.789, 4.035, 8.92], [1.092, 1.966, 3.817], [9.716, 10.053, 0.237], [2.017, 1.075, 9.138], [1.866, 5.593, 2.902], [9.764, 0.826, 7.973], [2.34, 4.38, 5.862], [2.468, 10.043, 1.512], [10.279, 6.623, 10.003], [8.663, 0.749, 3.061], [6.495, 2.896, 4.32], [2.483, 2.835, 1.41], [0.052, 6.05, 6.648], [5.082, 4.289, 1.693], [6.834, 6.121, 0.106], [3.767, 9.224, 9.176], [6.208, 7.801, 7.787], [8.426, 3.072, 1.323], [5.534, 0.859, 2.098]]}}, "run_times": ["melt and quench on the learned potential PET-MAD-S 1.6 (with VASP's single points, to correct its pressure), 6 runs (99 to 103 atoms): 7,793 to 11,191 s each on 4 vCPUs (AMD EPYC).", "r²SCAN+rVV10 relaxation in VASP, 6 runs (99 to 103 atoms): 956 to 9,910 s each on 16 vCPUs (AMD EPYC, Intel Xeon).", "r²SCAN response to a field in VASP, 4 runs (99 to 103 atoms): 1,921 to 3,018 s each on 16 vCPUs (AMD EPYC, Intel Xeon).", "r²SCAN+rVV10 force constants in VASP, 4 runs (99 to 103 atoms): 1,419 to 3,666 s each on 16 vCPUs (AMD EPYC, Intel Xeon).", "r²SCAN+rVV10 elastic constants in VASP, 5 runs (99 to 103 atoms): 1,343 to 3,790 s each on 16 vCPUs (AMD EPYC).", "HSE06 levels in VASP, 4 runs (99 to 103 atoms): 202 to 295 s each on 16 vCPUs (AMD EPYC, Intel Xeon).", "r²SCAN optical spectrum in VASP, 4 runs (99 to 103 atoms): 735 to 1,474 s each on 16 vCPUs (AMD EPYC, Intel Xeon).", "r²SCAN response to a field in VASP (again, by damped steps, as the Born charges had missed their sum rule) (102 atoms): 8,177 s on 16 vCPUs (AMD EPYC).", "r²SCAN+rVV10 elastic constants in VASP, with no result: 7,487 s on 16 vCPUs (AMD EPYC)."]}